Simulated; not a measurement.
{"formula": "Mn2N", "space_group": "Pbcn", "property": "shifts of the vibrations at Γ with pressure", "method": {"name": "harmonic modes at Γ, from force constants by displacements in r²SCAN, in cells with 2% less and more volume, with the shape and atoms relaxed, in the same magnetic order", "program": "The DFT code, with our own scripts for the modes and their slopes", "known_error": "In our only test on a metal, Sb, the slope was nearly twice the measured one, while in 14 insulators without moments, half of 62 measured slopes, all under 10 cm⁻¹ per GPa, were met within 0.4."}, "notes": ["A Grüneisen parameter is −d ln ν/d ln V, and a slope is that times the frequency over the bulk modulus, both at zero pressure and 0 K.", "In our tests, two codes' Grüneisen parameters differed by up to 0.15 for lines above 170 cm⁻¹, and mostly by up to 0.4 for those from 90 to 150, and none under 90 was compared. For a line near 90 cm⁻¹ that pressure softens fast, they were −5.9 and −4.4.", "The magnetic order lowers the symmetry, and so splits some lines. Their means are given.", "The k-points can move a metal's low modes far: in our tests a denser mesh raised one by half in one metal, and made a large imaginary one real in another.", "The remaining notes are on the crystal's structure and ground state.", "r²SCAN can give a metal moments that are too large, or that the real one lacks, and can choose the wrong order.", "r²SCAN's large moments on Mn made several metals' volumes over 5% too large in our tests."], "caution": "Some of these results are doubtful; see the notes after them.", "structure": {"cell": {"a": 4.641, "b": 5.756, "c": 4.984}, "sites": [["Mn", "8d", 0.2473, 0.1255, 0.0874], ["N", "4c", 0, 0.3705, 0.25]], "relaxed_in": "r²SCAN", "starting_structure": "a calculated one from the Materials Project"}, "values": {"highest_mode_slope_cm-1_per_GPa": 6.2, "highest_mode_gruneisen_parameter": 1.28, "least_gruneisen_parameter_of_modes_from_50_cm-1": 0.8, "modes": [{"frequency_cm-1": 134, "symmetry": "B3g", "allowed_in": "Raman", "gruneisen_parameter": 1.2, "slope_cm-1_per_GPa": 1.5, "kinetic_energy_and_motion": "Mn 98%"}, {"frequency_cm-1": 138, "symmetry": "B1u", "allowed_in": "infrared", "gruneisen_parameter": 0.8, "slope_cm-1_per_GPa": 1.0, "kinetic_energy_and_motion": "Mn 99%"}, {"frequency_cm-1": 151, "symmetry": "B3u", "allowed_in": "infrared", "gruneisen_parameter": 1.0, "slope_cm-1_per_GPa": 1.4, "kinetic_energy_and_motion": "Mn 93%"}, {"frequency_cm-1": 155, "symmetry": "Au", "allowed_in": "neither Raman nor infrared", "gruneisen_parameter": 0.8, "slope_cm-1_per_GPa": 1.1, "kinetic_energy_and_motion": "Mn 100%"}, {"frequency_cm-1": 165, "symmetry": "Ag", "allowed_in": "Raman", "gruneisen_parameter": 1.2, "slope_cm-1_per_GPa": 1.9, "kinetic_energy_and_motion": "Mn 99%"}, {"frequency_cm-1": 166, "symmetry": "B2g", "allowed_in": "Raman", "gruneisen_parameter": 1.8, "slope_cm-1_per_GPa": 2.8, "kinetic_energy_and_motion": "Mn 97%"}, {"frequency_cm-1": 170, "symmetry": "B1g", "allowed_in": "Raman", "gruneisen_parameter": 1.86, "slope_cm-1_per_GPa": 2.9, "kinetic_energy_and_motion": "Mn 99%"}, {"frequency_cm-1": 178, "symmetry": "Ag", "allowed_in": "Raman", "gruneisen_parameter": 1.49, "slope_cm-1_per_GPa": 2.4, "kinetic_energy_and_motion": "Mn 98%"}, {"frequency_cm-1": 181, "symmetry": "B3g", "allowed_in": "Raman", "gruneisen_parameter": 1.11, "slope_cm-1_per_GPa": 1.8, "kinetic_energy_and_motion": "Mn 96%"}, {"frequency_cm-1": 183, "symmetry": "B1g", "allowed_in": "Raman", "gruneisen_parameter": 1.35, "slope_cm-1_per_GPa": 2.2, "kinetic_energy_and_motion": "Mn 98%"}, {"frequency_cm-1": 193, "symmetry": "B3u", "allowed_in": "infrared", "gruneisen_parameter": 0.87, "slope_cm-1_per_GPa": 1.5, "kinetic_energy_and_motion": "Mn 94%"}, {"frequency_cm-1": 200, "symmetry": "B2g", "allowed_in": "Raman", "gruneisen_parameter": 1.27, "slope_cm-1_per_GPa": 2.3, "kinetic_energy_and_motion": "Mn 99%"}, {"frequency_cm-1": 200, "symmetry": "B2u", "allowed_in": "infrared", "gruneisen_parameter": 1.13, "slope_cm-1_per_GPa": 2.1, "kinetic_energy_and_motion": "Mn 95%"}, {"frequency_cm-1": 208, "symmetry": "B1g", "allowed_in": "Raman", "gruneisen_parameter": 0.97, "slope_cm-1_per_GPa": 1.8, "kinetic_energy_and_motion": "Mn 89%"}, {"frequency_cm-1": 211, "symmetry": "Au", "allowed_in": "neither Raman nor infrared", "gruneisen_parameter": 1.8, "slope_cm-1_per_GPa": 3.5, "kinetic_energy_and_motion": "Mn 96%"}, {"frequency_cm-1": 222, "symmetry": "B3g", "allowed_in": "Raman", "gruneisen_parameter": 1.21, "slope_cm-1_per_GPa": 2.5, "kinetic_energy_and_motion": "Mn 96%"}, {"frequency_cm-1": 225, "symmetry": "Ag", "allowed_in": "Raman", "gruneisen_parameter": 1.05, "slope_cm-1_per_GPa": 2.1, "kinetic_energy_and_motion": "Mn 92%"}, {"frequency_cm-1": 234, "symmetry": "B1u", "allowed_in": "infrared", "gruneisen_parameter": 1.63, "slope_cm-1_per_GPa": 3.5, "kinetic_energy_and_motion": "Mn 97%"}, {"frequency_cm-1": 250, "symmetry": "B2u", "allowed_in": "infrared", "gruneisen_parameter": 1.61, "slope_cm-1_per_GPa": 3.7, "kinetic_energy_and_motion": "Mn 96%"}, {"frequency_cm-1": 279, "symmetry": "Au", "allowed_in": "neither Raman nor infrared", "gruneisen_parameter": 1.37, "slope_cm-1_per_GPa": 3.5, "kinetic_energy_and_motion": "Mn 99%"}, {"frequency_cm-1": 332, "symmetry": "B2g", "allowed_in": "Raman", "gruneisen_parameter": 1.01, "slope_cm-1_per_GPa": 3.1, "kinetic_energy_and_motion": "Mn 95%"}, {"frequency_cm-1": 412, "symmetry": "B1u", "allowed_in": "infrared", "gruneisen_parameter": 2.51, "slope_cm-1_per_GPa": 9.4, "kinetic_energy_and_motion": "N 88%; stretches Mn–N"}, {"frequency_cm-1": 422, "symmetry": "B3u", "allowed_in": "infrared", "gruneisen_parameter": 2.23, "slope_cm-1_per_GPa": 8.6, "kinetic_energy_and_motion": "N 90%; stretches Mn–N"}, {"frequency_cm-1": 444, "symmetry": "B1g", "allowed_in": "Raman", "gruneisen_parameter": 1.66, "slope_cm-1_per_GPa": 6.7, "kinetic_energy_and_motion": "N 97%; stretches Mn–N"}, {"frequency_cm-1": 458, "symmetry": "B3g", "allowed_in": "Raman", "gruneisen_parameter": 1.81, "slope_cm-1_per_GPa": 7.6, "kinetic_energy_and_motion": "N 90%; stretches Mn–N"}, {"frequency_cm-1": 467, "symmetry": "Au", "allowed_in": "neither Raman nor infrared", "gruneisen_parameter": 1.36, "slope_cm-1_per_GPa": 5.8, "kinetic_energy_and_motion": "N 95%; stretches Mn–N"}, {"frequency_cm-1": 468, "symmetry": "B1u", "allowed_in": "infrared", "gruneisen_parameter": 1.24, "slope_cm-1_per_GPa": 5.3, "kinetic_energy_and_motion": "N 97%; stretches Mn–N"}, {"frequency_cm-1": 476, "symmetry": "B2u", "allowed_in": "infrared", "gruneisen_parameter": 1.88, "slope_cm-1_per_GPa": 8.2, "kinetic_energy_and_motion": "N 80%, Mn 20%; stretches Mn–N"}, {"frequency_cm-1": 492, "symmetry": "B2g", "allowed_in": "Raman", "gruneisen_parameter": 1.46, "slope_cm-1_per_GPa": 6.5, "kinetic_energy_and_motion": "N 92%; stretches Mn–N"}, {"frequency_cm-1": 493, "symmetry": "B3g", "allowed_in": "Raman", "gruneisen_parameter": 1.28, "slope_cm-1_per_GPa": 5.8, "kinetic_energy_and_motion": "N 99%; stretches Mn–N"}, {"frequency_cm-1": 504, "symmetry": "Ag", "allowed_in": "Raman", "gruneisen_parameter": 1.54, "slope_cm-1_per_GPa": 7.1, "kinetic_energy_and_motion": "N 88%; stretches Mn–N"}, {"frequency_cm-1": 513, "symmetry": "B3u", "allowed_in": "infrared", "gruneisen_parameter": 1.35, "slope_cm-1_per_GPa": 6.3, "kinetic_energy_and_motion": "N 86%; stretches Mn–N"}, {"frequency_cm-1": 530, "symmetry": "B1g", "allowed_in": "Raman", "gruneisen_parameter": 1.28, "slope_cm-1_per_GPa": 6.2, "kinetic_energy_and_motion": "N 88%; stretches Mn–N"}], "bulk_modulus_GPa": 110, "percent_change_of_axes_for_1_percent_of_volume": {"a": 0.34, "b": 0.3, "c": 0.36}}, "ground_state": {"method": "r²SCAN", "program": "dft", "energy_above_hull_meV_per_atom": 38, "magnetic_order": "antiferromagnetic"}, "notes_on_the_results": {"notes": ["In frozen waves, with the same functional and other k-points, the mode nearest to the one at 492 cm⁻¹ lies at 472, so that frequency is doubtful.", "In frozen waves, with the same functional and other k-points, the mode nearest to the one at 493 cm⁻¹ lies at 472, so that frequency is doubtful.", "In frozen waves, with the same functional and other k-points, the mode nearest to the one at 504 cm⁻¹ lies at 472, so that frequency is doubtful.", "In frozen waves, with the same functional and other k-points, the mode nearest to the one at 513 cm⁻¹ lies at 538, so that frequency is doubtful.", "If it's really a metal, free electrons largely hide the infrared lines.", "A separate calculation of its harmonic spectrum, by frozen waves, found no imaginary mode at its own wavevectors.", "The remaining notes are on the crystal's structure and ground state.", "Another structure of this formula, one built by analogy in space group P4_2/mnm, lies 33 meV per atom below the crystal.", "A non-collinear magnetic order, of which none was calculated, is likely to be lower.", "In its magnetic order, a distortion strains the crystal by up to 0.2% and shifts atoms by up to 0.04 Å, which is averaged out in the structure that is given."]}, "run_times": {"this_property": ["r²SCAN relaxation in a fixed cell, 7 runs (24 atoms, 336 k-points, spin-polarised): from 45 s (2 steps) to 1.7 min (5 steps) on 16 vCPUs (AMD EPYC), summing to 8.5 min.", "r²SCAN finite-difference Γ-point phonons with their ground state, 3 runs (24 atoms, 336 k-points, spin-polarised): 86 min to 1.8 h each on 16 vCPUs (AMD EPYC), summing to 4.8 h.", "Together these used 80 vCPU-hours."]}}